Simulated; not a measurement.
{"formula": "Cu2ZnGeSe2S2", "space_group": "Pmn2_1", "property": "point defect", "of": {"defect": "Ge vacancy"}, "method": {"name": "HSE06 supercell at one k-point, with the atoms held where r²SCAN left them after a search in PBEsol, and corrected for its size", "program": "VASP 6.6.1, with our DFT code for the band gap and the permittivities, and pydefect 0.10.1 for the correction"}, "notes": ["Charges from +2 to −4 were calculated, in a supercell of 64 atoms whose images lie 12.0 Å apart. There, at one mean-value k-point, away from Γ, VASP relaxed 41 defect structures with PBEsol, and then, with r²SCAN, the best at each charge that the defect held. A relaxation stops, often at its first step in the second functional, once it is predicted to gain under 4 meV more in the first or 8 meV in the second, and that gain is counted. One that runs out of steps may have up to 50 meV left. The size correction (after Kumagai and Oba) uses a static permittivity of 10.4 to 11.2 by axis.", "VASP then ran HSE06 on six of the defect's structures and on the perfect cell, with the atoms held. Those are the states that were stable in r²SCAN or might become so, and the hybrid hasn't tested any other charge. The valence-band top is the perfect cell's highest level, moved by r²SCAN's step from its k-point to the true top, and the gap of 1.5 eV is HSE06's by our DFT code.", "The remaining notes are on the crystal's structure and ground state.", "r²SCAN puts Cu's and Ag's filled d levels too high, so such a compound's gap is typically 0.6 to 1.1 eV too narrow, and can close."], "caution": "Some of these results are doubtful; see the notes after them.", "structure": {"cell": {"a": 7.672, "b": 6.646, "c": 6.309}, "sites": [["Cu", "4b", 0.249, 0.1895, 0], ["Zn", "2a", 0, 0.3541, 0.485], ["Ge", "2a", 0, 0.6616, 0.9889], ["Se", "4b", 0.2479, 0.8385, 0.1195], ["S", "2a", 0, 0.3431, 0.1126], ["S", "2a", 0, 0.6768, 0.6288]], "relaxed_in": "r²SCAN", "starting_structure": "a calculated one from the Materials Project"}, "values": {"host_band_gap_eV": 1.45, "stable_charges": null, "transition_levels": [{"charges": "+2/+1", "above_valence_band_eV": 0.24, "below_conduction_band_eV": 1.22}, {"charges": "+1/-1", "above_valence_band_eV": 0.64, "below_conduction_band_eV": 0.81}, {"charges": "-1/-2", "above_valence_band_eV": null, "below_conduction_band_eV": null}, {"charges": "-2/-3", "above_valence_band_eV": null, "below_conduction_band_eV": null}]}, "ground_state": {"method": "r²SCAN", "program": "our DFT code", "energy_above_hull_meV_per_atom": 7, "magnetic_order": "none"}, "notes_on_the_results": {"notes": ["The study in r²SCAN has these doubts. At a charge of −2 the search missed a lower structure, that of the next charge, so its energy and levels aren't settled. That charge may be the lowest in mid-gap, so the energy there isn't settled. The closed shell at a charge of −4 didn't come out stable, but may be, since in r²SCAN the size correction and the valence-band top's move to HSE06's come to over two thirds of its level's height. Whether a charge more positive than 0 is stable isn't known, since that turns on an energy that this method can't give. The hybrid ran only on its structures, so a level beside a charge of −2 isn't settled here either.", "As the Fermi level rises through the gap, the defect's charge seems to go from +2 to +1, then −1, then −2, then −3. (+2/+1) lies 0.24 eV above the valence-band top and 1.22 eV below the conduction-band bottom. (+1/−1) lies 0.64 eV above the valence-band top and 0.81 eV below the conduction-band bottom. It takes more than one electron at once, but there the charge 0 lies 0.06 eV higher, so near that a negative U isn't shown. (−1/−2) isn't settled, and came out 0.98 eV above the valence-band top and 0.48 eV below the conduction-band bottom. (−2/−3) isn't settled, and came out 1.38 eV above the valence-band top and 0.07 eV below the conduction-band bottom.", "Counting from the valence-band top, the study from r²SCAN's energies, in the same gap, has (+2/−1) unsettled at 0.29 eV; (−1/−3) at 1.32 eV. Not all of that study's levels are settled.", "At a charge of −3, with one unpaired electron and 51% of the atoms' spin on two Se, its 2 nearest S (at first 2.26 Å away) move about 0.1 Å inwards, and its 2 nearest Se (at first 2.38 Å away) move about 0.1 Å inwards. At a charge of −2, its 2 nearest S (at first 2.26 Å away) move by 0.1 to 0.5 Å inwards, and its 2 nearest Se (at first 2.38 Å away) move by up to 0.5 Å inwards, and one S and one Se have formed a bond of 2.32 Å. At a charge of −1, with three unpaired electrons and 60% of the atoms' spin on two Se, two S and two Cu, its 2 nearest S (at first 2.26 Å away) move by under 0.05 Å on average, and its 2 nearest Se (at first 2.38 Å away) move about 0.1 Å inwards. At a charge of +1, with one unpaired electron and 60% of the atoms' spin on two S and one Se, one Se atom nearby moves 2.5 Å, into the empty site, and then has 2 S at 2.34 to 2.51 Å and 1 Se at 2.51 Å. At a charge of +2, one Se atom nearby moves 2.3 Å, into the empty site, and then has 2 S at 2.25 to 2.41 Å and 1 Se at 2.46 Å.", "At a charge of −2 or above, the vacancy's holes can bond the anions around it in many ways. So further starting structures brought those anions together, or moved one towards the empty site. The most promising new structures, if any, were also relaxed in r²SCAN, and count where it finds them clearly lower. A still lower one isn't ruled out. That near the valence-band top, and at so high a charge, (+2/+1) may not lie in the gap at all, given the error of the correction for the cell's size. That near the conduction-band bottom, and at so high a charge, (−2/−3) may not lie in the gap at all, given the error of the correction for the cell's size.", "Each charge's spin was chosen at a k-point that splits degenerate levels, and in PBEsol unless another came close there, so a higher one may be the true one. At a charge of +1 and +2 it has in effect become Se on Ge's site beside a vacancy of Se. No barrier to that change was calculated, so a plain vacancy may persist, with other levels. Only the nearest neighbours are listed, so longer bonds may be left out.", "The remaining notes are on the crystal's structure and ground state.", "Learned potentials relaxed some other structures of this formula and put them higher, and DFT didn't calculate them, so one may still be lower."], "on_the_method": {"known_error": "This sort of defect wasn't checked systematically, but donors' levels deeper than 0.1 eV were 0.3 eV from measured ones on average, and anion vacancies' 0.5 eV."}}, "run_times": {"this_property": ["Our DFT code, r²SCAN single point (16 atoms, 36 k-points): 24 s on 4 vCPUs (Intel Xeon Platinum 8488C).", "Our DFT code, HSE06 single point (16 atoms, 54 k-points): 2.1 min on 16 vCPUs (Intel Xeon).", "Our DFT code, r²SCAN single point with band energies (16 atoms, 64 k-points, bands at 4 k-points): 47 s on 4 vCPUs (Intel Xeon Platinum 8259CL).", "Our DFT code, r²SCAN DFPT Γ-point phonons, permittivity and Born charges with their ground state (16 atoms, 120 k-points, further k-points of its own for the field's response): 3.0 min on 16 vCPUs (AMD EPYC).", "pydefect, finite-size charge corrections, 40 runs: 1 to 3 s each on 4 vCPUs, summing to 80 s.", "Its runs, timed or not, include those on the perfect crystal, and the semilocal search for the defect's structures."]}}